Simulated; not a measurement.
{"fragment": "CF3C(O)CC(CF3)O", "formula": "C5O2F6", "face": "Rh(100)", "about": "Part of a network of reactions for the thermal atomic layer deposition of Rh on itself. The slab was cut from the crystal at rev-vdW-DF2's lattice (a = 3.811 Å), and is 7.6 Å thick, with its lowest 60% of atoms held. In rev-vdW-DF2 its surface energy is 14% above that of the lowest face that was tried, (111). In rev-vdW-DF2's tests of this slab with Cl, CO and an adatom, a finer k-mesh than the energies' moved an energy of adsorption by up to 0.01 eV (0.6%), a wider cell (where the site was the same) by 0.007 eV (0.4%), and more held layers by 0.02 eV (1.1%), where the percentages are of those energies' mean size.", "method": "Plane-wave PAW DFT. rev-vdW-DF2 made the structures and vibrations, from starts that learned potentials proposed, and r²SCAN+rVV10, optB88-vdW and RPBE are single points on those structures. optB88-vdW is close kin to rev-vdW-DF2, so their agreement shows little, and RPBE has no dispersion, so it binds large fragments too weakly. A star marks what is adsorbed. Each fragment is alone in its cell on a clean face, where a film that grows is crowded and rough. Energies are electronic, with no zero-point energy unless they say so. The slab is Rh125, with its lowest 75 atoms held, in a cell of 1.82 nm² by 25 Å, with a dipole correction. Its k-mesh is 2×2 shifted for structures and 3×3 shifted for energies, which are extrapolated from a Gaussian smearing of 0.2 eV. Each energy had a search for lower electronic states. rev-vdW-DF2's also tested for a magnet, and the other methods have spin only where it found one. Free molecules and solids were relaxed in rev-vdW-DF2 too, in cells and meshes of their own, and each method has one cutoff for them and the slab. Atoms count as bonded within 1.22 times the sum of their covalent radii plus 0.1 Å, and hollows of different stacking aren't told apart. Wavenumbers are with the slab held still, so by the reduced mass the stretch of a bond to one of its atoms is too low, by up to about half where that atom is much the lighter.", "search": "The learned potential PET-MAD relaxed 112 starts, which were made by docking it at random sites. It then tried 96 changes to the lowest. Another learned potential relaxed 144 more starts. DFT relaxed 4 of the proposed structures.", "known_errors": ["Against 9 binding energies of H, O and small molecules on Ru, Rh and Ir, derived from measurements, the mean absolute error was 0.33 eV (29% of the mean size) in rev-vdW-DF2, 0.49 (43%) in r²SCAN+rVV10, 0.33 (29%) in optB88-vdW and 0.29 (25%) in RPBE. In rev-vdW-DF2, all of them were too strong. RPBE's error is mostly that of NH₃ and two alkanes, which it binds too weakly or not at all. In rev-vdW-DF2, 7 differences between them of over 0.2 eV (0.61 on average) were 25% off, and 100% had the right sign. So rev-vdW-DF2 missed our pass mark (0.2 eV and 25%, with differences under 50% off and 85% right in sign). Trends between faces are barely tested. No measured case had a halogen, a precursor or a large ligand, or was on Mo or a compound.", "A random 75 early fragments were searched again, about three times as hard and from another seed. In rev-vdW-DF2 that found a state over 0.1 eV lower (3% of a mean formation energy) in 6 of them, by at most 0.8 eV. The larger ones among them had had about 50 to 65 starts on PET-MAD, where later ones have 112."], "first_starts_that_became_something_else_on_PET-MAD": {"CF3C(O)CC(CF)O* + 2 F*": 2, "cyclo[C(CF3)(O)CC(CF3)O]*": 1}, "formation_energy_eV": {"reaction": "2 H2O(g) + 5 CH4(g) + 6 HF(g) → CF3C(O)CC(CF3)O* + 15 H2(g)", "rev-vdW-DF2": 8.13, "r²SCAN+rVV10": 8.36, "optB88-vdW": 7.87, "RPBE": 11.52, "range": "3.65 eV, 41% of their mean size (0.49 eV without RPBE)", "signs": "agree"}, "in_rev-vdW-DF2": {"bonded": "O to 2 Rh (×2); C to 1 Rh (×2); C to 2 Rh", "bonds_to_the_slab_Å": {"O1–Rh(s)": [2.09, 2.2], "C2–Rh(s)": [2.34], "C3–Rh(s)": [2.01, 2.01], "C4–Rh(s)": [2.34], "O5–Rh(s)": [2.09, 2.2]}, "own_bonds_Å": {"O1–C2": 1.35, "C2–C3": 1.42, "C3–C4": 1.42, "C4–O5": 1.35, "C4–C6": 1.53, "C6–F7": 1.35, "C6–F8": 1.35, "C6–F9": 1.35, "C2–C10": 1.53, "C10–F11": 1.35, "C10–F12": 1.35, "C10–F13": 1.35}, "bader_charge_e": -1.18, "bader_charges_e": {"O1": -0.98, "C2": 0.58, "C3": -0.2, "C4": 0.59, "O5": -0.98, "C6": 1.78, "F7": -0.63, "F8": -0.61, "F9": -0.63, "C10": 1.78, "F11": -0.63, "F12": -0.61, "F13": -0.63}, "work_function_eV": {"clean": 5.37, "with_it": 5.67}, "d_band_centre_of_the_bonded_atoms_when_clean_eV": -1.69, "largest_move_of_a_slab_atom_Å": 0.16, "wavenumbers_cm-1": "44 45 48 52 54 72 133 151 159 185 185 277 306 355 357 397 439 457 477 487 515 551 578 595 619 667 676 736 808 1025 1056 1082 1085 1107 1117 1187 1192 1228 1477", "structure_Å": "O1 0.00 0.00 1.64; C2 0.47 1.22 1.96; C3 -0.13 2.42 1.50; C4 -0.74 3.62 1.96; O5 -0.27 4.84 1.64; C6 -1.63 3.62 3.20; F7 -2.20 2.41 3.40; F8 -0.88 3.90 4.29; F9 -2.61 4.54 3.13; C10 1.36 1.22 3.20; F11 2.33 0.29 3.14; F12 0.60 0.94 4.30; F13 1.93 2.43 3.39; Rh(s) -1.51 -0.27 0.07; Rh(s) 1.31 -0.33 0.04; Rh(s) 1.32 2.38 0.11; Rh(s) -1.59 2.46 0.11; Rh(s) -1.58 5.16 0.04; Rh(s) 1.24 5.11 0.07"}, "run_times": ["a search for a fragment's poses with the learned potential PET-MAD (138 atoms): 1,367 s on 16 vCPUs (AMD EPYC).", "relaxations with a learned potential, and not DFT (138 atoms): 44 s on one shared H100.", "rev-vdW-DF2 relaxation of a slab, 5 runs (125 to 138 atoms): 209 to 1,441 s each on 16 vCPUs (Intel Xeon).", "a run of the DFT code that needed more memory, 2 runs (125 to 138 atoms): 398 to 912 s each on 16 vCPUs (Intel Xeon).", "rev-vdW-DF2 single point on a slab, with a search for lower electronic states, 2 runs (125 to 138 atoms): 468 to 1,073 s each on 32 vCPUs (AMD EPYC, Intel Xeon).", "r²SCAN+rVV10 single point on a slab, with a search for lower electronic states, 2 runs (125 to 138 atoms): 561 to 707 s each on 16 vCPUs (Intel Xeon).", "optB88-vdW single point on a slab, with a search for lower electronic states, 2 runs (125 to 138 atoms): 151 to 575 s each on 16 vCPUs (AMD EPYC, Intel Xeon).", "RPBE single point on a slab, with a search for lower electronic states, 2 runs (125 to 138 atoms): 266 to 285 s each on 16 vCPUs (Intel Xeon).", "rev-vdW-DF2 single point on a slab, with a search for lower electronic states (125 atoms): 210 s on 16 vCPUs (Intel Xeon).", "rev-vdW-DF2 force constants of an adsorbate by finite differences in the DFT code, 3 runs (138 atoms): 1,242 to 2,147 s each on 16 vCPUs (AMD EPYC, Intel Xeon)."]}